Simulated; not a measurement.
{"formula": "Fr4HgBi2", "space_group": "R-3m", "property": "orbital make-up of the electronic states", "method": {"name": "r²SCAN+rVV10, with Löwdin's projections of the states", "program": "our DFT code", "known_error": "In our tests on 61 crystals, our DFT code and VASP agreed within 0.05 eV on a centre and 1 point on a share nine times in ten, but another choice of orbitals often changes a share by 10 to 60% of itself, and typically moves a centre by 0.1 eV, or by 0.3 for an early metal's d and 0.7 for a metal's p."}, "notes": ["Our DFT code projects the states on free atoms' orbitals, made orthogonal by Löwdin's method, and our own script averages over energy, so counts and shares are approximate.", "A shell's centre is the mean energy of the middle 80% of its filled states, over all its element's atoms, and its marks are the means around their 10% and 90% points. Its count includes its share of the bonds, so a formally empty shell has one too.", "Energies are from the valence-band top, and states are counted down to −17 eV. A shell may have gaps between its marks, so its centre is a mean and needn't be a level. Weight in a distant band can pull a mark far out, and the centre too.", "The shares of the highest filled and the lowest empty state are means over any states that are degenerate with them. Those within 0.3 eV can differ, since a flatter band nearby can outweigh that state.", "These states are calculated without spin–orbit coupling, which would split Bi 6p and Hg 5d, and could mix or swap the make-up of the band edges.", "The remaining notes are on the crystal's structure and ground state.", "Nearly all the compounds of Fr from which the hull is built are copies of like elements' compounds, so a missing competing phase is likelier than usual.", "The ground state's two gaps alone don't show whether spin–orbit coupling has inverted the bands.", "Without spin–orbit coupling, the gap in r²SCAN+rVV10 of a compound of Pb, Bi or Po can be far wider than the real one, as it is in PbTe and Bi₂Te₃.", "With spin–orbit coupling a gap in r²SCAN+rVV10 is usually too narrow, unless the bands are inverted, so it needn't be nearer the real one than the gap without."], "caution": "Some of these results are doubtful; see the notes after them.", "structure": {"cell": {"a": 6.604, "c": 32.062}, "sites": [["Fr", "6c", 0, 0, 0.207], ["Fr", "6c", 0, 0, 0.3726], ["Hg", "3a", 0, 0, 0], ["Bi", "6c", 0, 0, 0.0857]], "relaxed_in": "r²SCAN+rVV10", "starting_structure": "a guess, made by putting other elements into another crystal's structure, with its cell estimated from like compounds, by learned potentials and a fit to DFT's volumes"}, "values": {"filled_shells": {"Hg 5d": {"electrons_per_atom": 9.9, "centre_eV": -7.14, "lower_mark_eV": -7.5, "upper_mark_eV": -7.0}, "Bi 6s": {"electrons_per_atom": 1.9, "centre_eV": -9.87, "lower_mark_eV": -10.5, "upper_mark_eV": -7.1}, "Bi 6p": {"electrons_per_atom": 4.5, "centre_eV": -0.75, "lower_mark_eV": -3.1, "upper_mark_eV": -0.2}}, "shares_within_0.3_eV_of_the_valence_band_top_percent": {"Bi 6p": 88, "Hg 5d": 1, "the rest": 11}, "shares_within_0.3_eV_of_the_conduction_band_bottom_percent": {"Bi 6p": 14, "Bi 6s": 13, "Hg 5d": 1, "the rest": 72}, "shares_of_the_highest_filled_state_percent": {"Bi 6p": 93, "Hg 5d": 1, "the rest": 6}, "shares_of_the_lowest_empty_state_percent": {"Bi 6s": 15, "Bi 6p": 7, "Hg 5d": 1, "the rest": 77}}, "ground_state": {"method": "r²SCAN+rVV10", "program": "our DFT code", "energy_above_hull_meV_per_atom": 0, "magnetic_order": "none"}, "notes_on_the_results": {"notes": ["The rest of the states lies in shells that aren't named, such as most elements' outer s, or in no orbital, as between the atoms. At the conduction-band bottom it is so large that the named shells are a poor description. Most metals' empty p shells aren't projected on, so their neighbours' counts and shares take in part of that weight."]}, "run_times": {"this_property": ["Our DFT code, r²SCAN+rVV10 single point with density of states (7 atoms, 5×5×5 k-mesh, 10×10×10 k-mesh for the density of states): 53 s on 16 vCPUs (Intel Xeon)."]}}